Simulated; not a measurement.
{"series": "Selective deposition: each precursor, with no inhibitor, on two surfaces. The first is bare W(110), and the second is amorphous Si₃N₄ with 4.3 NH₂ and 4.3 NH per nm²", "what_changes": "the precursor", "about": "These values are gathered from the members' own records, and the series may have further members that aren't given here. A pair of members is compared in the methods that have both. The methods disagree on it if two put it in opposite orders, each by more than any stated margin, and it's otherwise too close to tell if one is within that margin. Signs are counted likewise. A percentage is null where the mean size is within the margin. Agreement between methods doesn't show that they're right.", "quantities": [{"quantity": "log₁₀ of the precursor's uptake on the first surface over that on the second, at 250 °C", "methods_and_checks": ["Plane-wave PAW DFT, on periodic slabs. Learned potentials quenched any glass and proposed the poses and paths, and r²SCAN+rVV10 refined the lowest, so it gives the structures, bond lengths and charges. The other functionals' energies are single points on those structures, with hybrids only where the slab has a gap. A lower pose or path may exist, and only a few sorts of first reaction were searched. Rates are by transition-state theory, with the precursor at 10 Pa, and some vibrations only estimated. They can't exceed the collisions, so methods that reach that limit agree whatever their barriers. The precursor's uptake is how often an empty site gains it for at least a second. Where the bound molecule stays that long, every collision is assumed to count, less any that a calculated saddle before that state turns back. Otherwise it's the collisions times the chance of its likeliest reaction that leaves its central atom there. It has a range where a product can fall back or carry that atom off, or where the whole molecule, if it ignored its neighbours, would fill most sites but leaves within a second, as the further step that uses that state up takes a second or no time. Where r²SCAN+rVV10 has a by-product leave within that second, its calculated exit is the further step, and gives no range. A method that gives a member such a range has no value for it, so the tallies leave it out, and can overstate the agreement. An H that splits off on a metal is assumed not to return. rev-vdW-DF2 and optB88-vdW are close kin, so their agreement shows little. A star marks what is bound to the surface, and ·H a molecule or ligand that has taken up a hydrogen. This method's transition states missed our check against measurements: r²SCAN+rVV10 put 18 of 19, mostly of small molecules on silicon and metals, lower against the gas than experiments do, and was off by 0.38 eV on average (76% of their mean size, or 3.7 decades in a rate at 250 °C), and rev-vdW-DF2 by 0.30 eV (59%). A second check judged r²SCAN+rVV10's mean errors by pass marks that we fixed beforehand. Its measurements are mostly of small molecules, and its desorptions mostly of weakly bound ones, near 200 K. The 55 free-energy barriers to desorption from metals were 22% off, mostly too high, which passes, but is no better than guessing one value for all (rev-vdW-DF2 was 30% off, mostly too low, and misses). Without Au and Ag r²SCAN+rVV10's error is 32%, which would miss. The 31 on bare oxides and graphite were 18% off, which passes (rev-vdW-DF2 was 29% off, and misses). The 20 prefactors of desorption were 1.5 decades off, mostly too high, which only just passes, but is no better than guessing one value for all. The 16 free-energy barriers to a first reaction on metals were 26% off, mostly too low, which misses (rev-vdW-DF2 was 26% off, mostly too low, and misses). The 14 free-energy barriers to a layer's decomposition on metals were 51% off, mostly too high, which misses, and is no better than guessing one value for all (rev-vdW-DF2 was 50% off, and misses). The worst was four times too high, in a perfect layer that left its fragments no free site, and 3 more layers gave no value. The 10 chances that a precursor reacts at a collision were 4.2 decades off, too high in 8, which misses, and is no better than guessing one value for all (rev-vdW-DF2 was 4.0 decades off, too high in 8, and misses). About half of those references are our estimates from the dose that saturates a face, whereas the calculation is for its best site. The 12 chances that H₂ or CH₄ reacts at a collision with a metal were 1.6 decades off, too high in 12, which passes (rev-vdW-DF2 was 1.0 decades off, too high in 10, and passes). The 43 full layers' densities were 27% off, which misses. On metals the outcome was right for 42 of 43 molecules that react on heating, and 18 of 27 that leave whole, which misses. Another 5 of its slowest cases hadn't ended. No rate was checked for a precursor of Mo, Ru or Hf, on a native oxide, or for any precursor on a layer. Such calculations failed our test of whether they predict a measured selectivity. A kinetic rule, which we fixed beforehand, turned their energies into a call of growth on one surface, on the other, or with no selectivity. It was right for 22 of 50 published cases (44%), where always saying “no selectivity” is right for 25. Of the 25 selective cases it got 6 and had 3 backwards, and it called 9 of the other 25 selective. Where all the functionals agreed it was right for 19 of 38. On 24 further cases it got 11, as does that same guess. This tests the slabs, the energies and that rule together, and says nothing of any one energy's accuracy. The simpler comparisons of rates that are given here weren't tested themselves, and neither they nor the methods' agreement should be read as a forecast of whether or where a film grows. Each surface is one small, ideal patch, which is taken to stay as it is. A rate is that of the most reactive site that was found, however scarce, so a face with few such sites can seem as reactive as one with many. Steps, grain boundaries, dirt, later reactions, the precursor's decomposition in the gas and the growth of nuclei are left out, so a ratio of first steps' rates isn't a film's selectivity."], "members": [{"member": "Al(iBu)₃ [triisobutylaluminium]", "note": "By r²SCAN+rVV10, on W(110) the precursor binds by 3.1 eV and stays, and is assumed to be taken up at every collision, which is an upper limit, as any barrier on its way in is left out. On Si₃N₄ the precursor is taken up by reacting (N–H* + Al(iBu)₃ → N–Al(iBu)₂* + isobutane), at about 10^3 s⁻¹, or at about 10^4 s⁻¹ if the whole molecule, which fills most sites but leaves within a second, is used up at once. On Si₃N₄ that uptake is an empty site's, but most sites hold the whole molecule, and so react at about 10^1 s⁻¹. On Si₃N₄ that reaction may have an easier way than the one that is given, so the rate may be too low. Its calculated uptake is left undecided between the two by r²SCAN+rVV10 and rev-vdW-DF2, but within tenfold on the two by optB88-vdW. It's over 1 s⁻¹ on both by all 3 methods. Its reaction on Si₃N₄ has these doubts. Its top is that of an earlier step, on the one way that DFT traced back from its path's start, and another way might be lower.", "optB88-vdW": 0.9}, {"member": "AlCl₃ [aluminium trichloride]", "note": "By r²SCAN+rVV10, on W(110) the precursor binds by 2.7 eV and stays, and is assumed to be taken up at every collision, which is an upper limit, as any barrier on its way in is left out. On Si₃N₄ the precursor binds by 2.5 eV and stays, and is assumed to be taken up at every collision, which is an upper limit, as any barrier on its way in is left out. Its calculated uptake is within tenfold on the two by all 3 methods. It's over 1 s⁻¹ on both by all 3 methods.", "r²SCAN+rVV10": 0.0, "rev-vdW-DF2": 0.0, "optB88-vdW": 0.0}, {"member": "AlEt₃ [triethylaluminium]", "note": "By r²SCAN+rVV10, on W(110) the precursor binds by 2.7 eV and stays, and is assumed to be taken up at every collision, which is an upper limit, as any barrier on its way in is left out. On Si₃N₄ the precursor is taken up by reacting (N–H* + AlEt₃ → N–AlEt₂* + C₂H₆), at about 10^4 s⁻¹. Its calculated uptake is within tenfold on the two by all 3 methods. It's over 1 s⁻¹ on both by all 3 methods.", "r²SCAN+rVV10": 0.1, "rev-vdW-DF2": 0.9, "optB88-vdW": 0.1}, {"member": "Hf(NEtMe)₄ [tetrakis(ethylmethylamido)hafnium]", "note": "By r²SCAN+rVV10, on W(110) the precursor binds by 3.8 eV and stays, and is assumed to be taken up at every collision, which is an upper limit, as any barrier on its way in is left out. On Si₃N₄ the precursor is taken up by reacting (N–H* + Hf(NEtMe)₄ → N–Hf(NEtMe)₃* + HNEtMe), at about 10^2 s⁻¹. Its calculated uptake is at least tenfold faster on W(110) by r²SCAN+rVV10 and rev-vdW-DF2, but within tenfold on the two by optB88-vdW. It's over 1 s⁻¹ on both by all 3 methods. Its binding on W(110) has these doubts. The bound molecule comes within 2.4 Å of its periodic image, so its energy includes that contact.", "r²SCAN+rVV10": 1.7, "rev-vdW-DF2": 3.5, "optB88-vdW": 0.3}, {"member": "Hf(NMe₂)₄ [tetrakis(dimethylamido)hafnium]", "note": "By r²SCAN+rVV10, on W(110) the precursor binds by 4.0 eV and stays, and is assumed to be taken up at every collision, which is an upper limit, as any barrier on its way in is left out. On Si₃N₄ the precursor is taken up by reacting (N–H* + Hf(NMe₂)₄ → N–Hf(NMe₂)₃* + HNMe₂), at about 10^2 s⁻¹. Its calculated uptake is at least tenfold faster on W(110) by all 3 methods. It's over 1 s⁻¹ on both by r²SCAN+rVV10 and optB88-vdW. Its binding on Si₃N₄ has these doubts. The bound molecule has a bond far longer than in the gas (Hf–N, by 20%), so it's only loosely called whole. Its reaction on Si₃N₄ has these doubts. A neighbouring proton served, and at the path's end its group hasn't got the reacting group's own in return. On its path the molecule comes near its periodic image, so the values include that contact.", "r²SCAN+rVV10": 2.3, "rev-vdW-DF2": 4.9, "optB88-vdW": 1.9}, {"member": "Hf(NO₃)₄ [tetrakis(nitrato)hafnium]", "note": "By r²SCAN+rVV10, on W(110) the precursor is taken up by reacting (Hf(NO₃)₄ → HfN₃O₁₀* + O* + NO*, in which further bonds part too), at about 10^4 s⁻¹. On W(110) DFT didn't search for a barrier on the way to that path's start, so the rate may be too high. On Si₃N₄ the precursor is taken up by reacting (N–H* + Hf(NO₃)₄ → N–Hf(NO₃)₃* + HNO₃), at about 10^3 s⁻¹. On Si₃N₄ that uptake is an empty site's, but most sites hold the whole molecule, and so react at about 10^2 s⁻¹. Its calculated uptake is within tenfold on the two by r²SCAN+rVV10 and optB88-vdW, but at least tenfold faster on W(110) by rev-vdW-DF2. It's over 1 s⁻¹ on both by all 3 methods. Its binding on W(110) has these doubts. No bound state of the whole molecule was found, as the poses that DFT relaxed reacted. The search for poses also met a reacted state (Hf(NO₃)₄ → HfN₃O₇* + NO* + O* + O* + O* + O*) at about -26.1 eV in r²SCAN+rVV10, below the bound molecule and every product on the surface that is given. No path to it is given, so the molecule may be held more firmly than these values and rates suggest. Its reaction on W(110) has these doubts. Bonds other than its own changed too, and the energies include that. Its reaction on Si₃N₄ has these doubts. On its path the molecule comes near its periodic image, so the values include that contact.", "r²SCAN+rVV10": 0.7, "optB88-vdW": 0.5}, {"member": "Hf(OiPr)₄ [tetraisopropoxohafnium]", "note": "By r²SCAN+rVV10, on W(110) the precursor binds by 4.0 eV and stays, and is assumed to be taken up at every collision, which is an upper limit, as any barrier on its way in is left out. On Si₃N₄ the precursor is taken up by reacting (N–H* + Hf(OiPr)₄ → N–Hf(OiPr)₃* + iPrOH), at about 10^4 s⁻¹. Its calculated uptake is within tenfold on the two by r²SCAN+rVV10 and optB88-vdW, but at least tenfold faster on W(110) by rev-vdW-DF2. It's over 1 s⁻¹ on both by all 3 methods.", "r²SCAN+rVV10": 0.0, "rev-vdW-DF2": 1.6, "optB88-vdW": 0.0}, {"member": "Hf(OtBu)₄ [tetrakis(tert-butoxo)hafnium]", "note": "By r²SCAN+rVV10, on W(110) the precursor binds by 3.4 eV and stays, and is assumed to be taken up at every collision, which is an upper limit, as any barrier on its way in is left out. On Si₃N₄ the precursor is taken up by reacting (N–H* + Hf(OtBu)₄ → N–Hf(OtBu)₃* + tBuOH), at about 10^3 s⁻¹. Its calculated uptake is at least tenfold faster on W(110) by r²SCAN+rVV10 and rev-vdW-DF2, but within tenfold on the two by optB88-vdW. It's over 1 s⁻¹ on both by r²SCAN+rVV10 and optB88-vdW.", "r²SCAN+rVV10": 1.4, "rev-vdW-DF2": 4.6, "optB88-vdW": 0.3}, {"member": "HfCl₄ [hafnium tetrachloride]", "note": "By r²SCAN+rVV10, on W(110) the precursor binds by 3.1 eV and stays, and is assumed to be taken up at every collision, which is an upper limit, as any barrier on its way in is left out. On Si₃N₄ the precursor binds by 2.1 eV and stays, and is assumed to be taken up at every collision, which is an upper limit, as any barrier on its way in is left out. Its calculated uptake is within tenfold on the two by all 3 methods. It's over 1 s⁻¹ on both by all 3 methods.", "r²SCAN+rVV10": 0.0, "rev-vdW-DF2": 0.0, "optB88-vdW": 0.0}, {"member": "HfCp(NMe₂)₃ [(cyclopentadienyl)tris(dimethylamido)hafnium]", "note": "By r²SCAN+rVV10, on W(110) the precursor binds by 4.5 eV and stays, and is assumed to be taken up at every collision, which is an upper limit, as any barrier on its way in is left out. On W(110) its bound state already has a bond far longer than in the gas, and so is partly reacted. On Si₃N₄ the precursor is taken up by reacting (N–H* + HfCp(NMe₂)₃ → N–Hf(C₅H₅)(NMe₂)₂* + HNMe₂), at about 10^0 s⁻¹. On Si₃N₄ a reaction whose path wasn't found could be faster. Its calculated uptake is at least tenfold faster on W(110) by all 3 methods. It's over 1 s⁻¹ on both by r²SCAN+rVV10 and optB88-vdW. Its binding on W(110) has these doubts. The bound molecule comes within 2.2 Å of its periodic image, so its energy includes that contact. The bound molecule has a bond far longer than in the gas (Hf–C, by 90%), so it's only loosely called whole. Its binding, and the barriers that count from it, are those of a molecule that has already opened or partly come apart. Its binding on Si₃N₄ has these doubts. The search for poses also met a reacted state at about -1.5 eV in r²SCAN+rVV10, below the bound molecule and every product on the surface that is given. No path to it is given, so the molecule may be held more firmly than these values and rates suggest.", "r²SCAN+rVV10": 3.7, "rev-vdW-DF2": 5.4, "optB88-vdW": 2.4}, {"member": "HfCp(OMe)₃ [(cyclopentadienyl)trimethoxohafnium]", "note": "By r²SCAN+rVV10, on W(110) the precursor binds by 3.9 eV and stays, and is assumed to be taken up at every collision, which is an upper limit, as any barrier on its way in is left out. On Si₃N₄ the precursor is taken up by reacting (N–H* + HfCp(OMe)₃ → N–Hf(C₅H₅)(OMe)₂* + MeOH), at about 10^0 s⁻¹. Its calculated uptake is at least tenfold faster on W(110) by all 3 methods. It's over 1 s⁻¹ on both by r²SCAN+rVV10 and optB88-vdW.", "r²SCAN+rVV10": 3.9, "rev-vdW-DF2": 6.0, "optB88-vdW": 3.8}, {"member": "HfCpCl₃ [trichloro(cyclopentadienyl)hafnium]", "note": "By r²SCAN+rVV10, on W(110) the precursor binds by 3.3 eV and stays, and is assumed to be taken up at every collision, which is an upper limit, as any barrier on its way in is left out. On W(110) its bound state already has a bond far longer than in the gas, and so is partly reacted. On Si₃N₄ the precursor is taken up by reacting (N–H* + HfCpCl₃ → N–Hf(C₅H₅)Cl₂* + HCl), at about 10^2 s⁻¹. Its calculated uptake is at least tenfold faster on W(110) by all 3 methods. It's over 1 s⁻¹ on both by all 3 methods. Its binding on W(110) has these doubts. The bound molecule has a bond far longer than in the gas (Hf–Cl, by 20%), so it's only loosely called whole. Its reaction on Si₃N₄ has these doubts. At its path's end the HCl has given its proton to another atom, so its desorption energy includes its forming again.", "r²SCAN+rVV10": 1.7, "rev-vdW-DF2": 3.0, "optB88-vdW": 1.5}, {"member": "HfCp₂Cl₂ [dichlorobis(cyclopentadienyl)hafnium]", "note": "By r²SCAN+rVV10, on W(110) the precursor binds by 2.3 eV and stays, and is assumed to be taken up at every collision, which is an upper limit, as any barrier on its way in is left out. On W(110) its bound state already has a bond far longer than in the gas, and so is partly reacted. On Si₃N₄ the precursor is taken up by reacting (N–H* + HfCp₂Cl₂ → N–Hf(C₅H₅)₂Cl* + HCl), at about 10^-3 s⁻¹. Its calculated uptake is at least tenfold faster on W(110) by all 3 methods. Its binding on W(110) has these doubts. The bound molecule has a bond far longer than in the gas (Hf–C, by 23%), so it's only loosely called whole. Its reaction on Si₃N₄ has these doubts. At its path's end the HCl has given its proton to another atom, so its desorption energy includes its forming again.", "r²SCAN+rVV10": 7.2, "rev-vdW-DF2": 7.3, "optB88-vdW": 5.6}, {"member": "HfCp₂Me₂ [bis(cyclopentadienyl)dimethylhafnium]", "note": "By r²SCAN+rVV10, on W(110) the precursor binds by 4.4 eV and stays, and is assumed to be taken up at every collision, which is an upper limit, as any barrier on its way in is left out. On W(110) its bound state already has a bond far longer than in the gas, and so is partly reacted. On Si₃N₄ the precursor is taken up by reacting (N–H* + HfCp₂Me₂ → N–Hf(C₅H₅)₂Me* + CH₄), at about 10^-4 s⁻¹. Its calculated uptake is at least tenfold faster on W(110) by all 3 methods. Its binding on W(110) has these doubts. The bound molecule has a bond far longer than in the gas (Hf–C, by 99%), so it's only loosely called whole. Its binding, and the barriers that count from it, are those of a molecule that has already opened or partly come apart.", "r²SCAN+rVV10": 7.9, "rev-vdW-DF2": 9.0, "optB88-vdW": 7.0}, {"member": "HfI₄ [hafnium tetraiodide]", "note": "By r²SCAN+rVV10, on W(110) the precursor binds by 5.5 eV and stays, and is assumed to be taken up at every collision, which is an upper limit, as any barrier on its way in is left out. On Si₃N₄ the precursor binds by 2.3 eV and stays, and is assumed to be taken up at every collision, which is an upper limit, as any barrier on its way in is left out. Its calculated uptake is within tenfold on the two by all 3 methods. It's over 1 s⁻¹ on both by all 3 methods. Its binding on Si₃N₄ has these doubts. One of the face's protons moved to, or well towards, another atom under the bound molecule. The binding includes that, and no barrier to it was searched for.", "r²SCAN+rVV10": 0.0, "rev-vdW-DF2": 0.0, "optB88-vdW": 0.0}, {"member": "Mo(CO)₆ [hexacarbonylmolybdenum]", "note": "By r²SCAN+rVV10, on W(110) the precursor binds by 5.5 eV and stays, and is assumed to be taken up at every collision, which is an upper limit, as any barrier on its way in is left out. On W(110) its bound state already has a bond far longer than in the gas, and so is partly reacted. On Si₃N₄ the precursor is taken up by reacting (Mo(CO)₆ → Mo(CO)₅* + CO), at about 10^-6 s⁻¹. Its calculated uptake is at least tenfold faster on W(110) by all 3 methods. Its binding on W(110) has these doubts. The bound molecule has a bond far longer than in the gas (Mo–C, by 27%), so it's only loosely called whole.", "r²SCAN+rVV10": 10.3, "rev-vdW-DF2": 11.5, "optB88-vdW": 9.2}, {"member": "Mo(C₆H₆)₂ [bis(benzene)molybdenum]", "note": "By r²SCAN+rVV10, on W(110) the precursor binds by 5.2 eV and stays, and is assumed to be taken up at every collision, which is an upper limit, as any barrier on its way in is left out. On W(110) its bound state already has a bond far longer than in the gas, and so is partly reacted. On Si₃N₄ the precursor is taken up by reacting (Mo(C₆H₆)₂ → Mo(C₆H₆)* + C₆H₆), at under 10^-10 s⁻¹. On Si₃N₄ that reaction may have an easier way than the one that is given, so the rate may be too low. Its calculated uptake is at least tenfold faster on W(110) by all 3 methods. Its binding on W(110) has these doubts. The bound molecule comes within 2.2 Å of its periodic image, so its energy includes that contact. The bound molecule has a bond far longer than in the gas (Mo–C, by 82%), so it's only loosely called whole. Its binding, and the barriers that count from it, are those of a molecule that has already opened or partly come apart. Its binding on Si₃N₄ has these doubts. Its reaction on Si₃N₄ has these doubts. Its saddle is very loose, or another motion's."}, {"member": "Mo(MeCp)(CO)₂(NO) [dicarbonyl(methylcyclopentadienyl)(nitrosyl)molybdenum]", "note": "By r²SCAN+rVV10, on W(110) the precursor binds by 7.1 eV and stays, and is assumed to be taken up at every collision, which is an upper limit, as any barrier on its way in is left out. On W(110) its bound state already has a bond far longer than in the gas, and so is partly reacted. On Si₃N₄ the precursor is taken up by reacting (Mo(MeCp)(CO)₂(NO) → Mo(MeCp)(CO)(NO)* + CO), at about 10^-6 s⁻¹. Its calculated uptake is at least tenfold faster on W(110) by all 3 methods. Its binding on W(110) has these doubts. The bound molecule has a bond far longer than in the gas (N–O, by 24%), so it's only loosely called whole. Its binding on Si₃N₄ has these doubts. D3's coefficients for Mo switch near these structures, by a step of about 0.09 eV for each such atom, so HSE06-D3(BJ)'s values are less sure.", "r²SCAN+rVV10": 10.3, "rev-vdW-DF2": 11.5, "optB88-vdW": 9.0}, {"member": "Mo(NMe₂)₄ [tetrakis(dimethylamido)molybdenum]", "note": "By r²SCAN+rVV10, on W(110) the precursor binds by 4.9 eV and stays, and is assumed to be taken up at every collision, which is an upper limit, as any barrier on its way in is left out. On W(110) its bound state already has a bond far longer than in the gas, and so is partly reacted. On Si₃N₄ the precursor is taken up by reacting (N–H* + Mo(NMe₂)₄ → N–Mo(NMe₂)₃* + HNMe₂), at about 10^-2 s⁻¹. Its calculated uptake is at least tenfold faster on W(110) by all 3 methods. Its binding on W(110) has these doubts. The bound molecule has a bond far longer than in the gas (Mo–N, by 22%), so it's only loosely called whole. The search for poses also met a reacted state (Mo(NMe₂)₄ → MoC₈H₂₂N₄* + H* + H*) at about -6.9 eV in r²SCAN+rVV10, below the bound molecule and every product on the surface that is given. No path to it is given, so the molecule may be held more firmly than these values and rates suggest. Its binding on Si₃N₄ has these doubts. D3's coefficients for Mo switch near these structures, by a step of about 0.11 eV for each such atom, so HSE06-D3(BJ)'s values are less sure. Its reaction on Si₃N₄ has these doubts. The total spin changes on its way, and that crossing wasn't calculated. ", "r²SCAN+rVV10": 5.7, "rev-vdW-DF2": 7.2, "optB88-vdW": 4.2}, {"member": "Mo(NtBu)₂(NMe₂)₂ [bis(tert-butylimido)bis(dimethylamido)molybdenum]", "note": "By r²SCAN+rVV10, on W(110) the precursor binds by 5.6 eV and stays, and is assumed to be taken up at every collision, which is an upper limit, as any barrier on its way in is left out. On Si₃N₄ the precursor is taken up by reacting (N–H* + Mo(NtBu)₂(NMe₂)₂ → N–Mo(NtBu)₂(NMe₂)* + HNMe₂), at about 10^-1 s⁻¹. Its calculated uptake is at least tenfold faster on W(110) by all 3 methods. It's over 1 s⁻¹ on both by optB88-vdW.", "r²SCAN+rVV10": 5.5, "rev-vdW-DF2": 7.3, "optB88-vdW": 4.0}, {"member": "Mo(cht)(CO)₃ [tricarbonyl(cycloheptatriene)molybdenum]", "note": "By r²SCAN+rVV10, on W(110) the precursor binds by 6.6 eV and stays, and is assumed to be taken up at every collision, which is an upper limit, as any barrier on its way in is left out. On W(110) its bound state already has a bond far longer than in the gas, and so is partly reacted. On Si₃N₄ the precursor is taken up by reacting (Mo(cht)(CO)₃ → Mo(cht)(CO)₂* + CO), at about 10^-8 s⁻¹, or at very roughly 10^-3 s⁻¹ if the product of another path (N–H* + Mo(cht)(CO)₃ → N–Mo(CO)₃(cht·H)*), which can fall back, is used up at once. Its calculated uptake is at least tenfold faster on W(110) by all 3 methods. Its binding on W(110) has these doubts. The bound molecule has a bond far longer than in the gas (Mo–C, by 55%), so it's only loosely called whole. Its binding, and the barriers that count from it, are those of a molecule that has already opened or partly come apart. Its binding on Si₃N₄ has these doubts. D3's coefficients for Mo switch near these structures, by a step of about 0.12 eV for each such atom, so HSE06-D3(BJ)'s values are less sure. The loss of its triene wasn't among the sorts that were searched, and might be faster than any that is given."}, {"member": "MoCl₅ [molybdenum pentachloride]", "note": "By r²SCAN+rVV10, on W(110) the precursor binds by 6.8 eV and stays, and is assumed to be taken up at every collision, which is an upper limit, as any barrier on its way in is left out. On Si₃N₄ the precursor binds by 2.5 eV and stays, and is assumed to be taken up at every collision, which is an upper limit, as any barrier on its way in is left out. Its calculated uptake is within tenfold on the two by all 3 methods. It's over 1 s⁻¹ on both by all 3 methods. Its binding on W(110) has these doubts. The search for poses also met a reacted state (MoCl₅ → MoCl₃* + Cl* + Cl*) at about -7.4 eV in r²SCAN+rVV10, below the bound molecule and every product on the surface that is given. No path to it is given, so the molecule may be held more firmly than these values and rates suggest. Its binding on Si₃N₄ has these doubts. One of the face's protons moved to, or well towards, another atom under the bound molecule. The binding includes that, and no barrier to it was searched for.", "r²SCAN+rVV10": 0.0, "rev-vdW-DF2": 0.0, "optB88-vdW": 0.0}, {"member": "MoCp₂H₂ [bis(cyclopentadienyl)dihydridomolybdenum]", "note": "By r²SCAN+rVV10, on W(110) the precursor binds by 5.5 eV and stays, and is assumed to be taken up at every collision, which is an upper limit, as any barrier on its way in is left out. On W(110) its bound state already has a bond far longer than in the gas, and so is partly reacted. On Si₃N₄ the precursor is taken up by reacting (N–H* + MoCp₂H₂ → N–MoH₂(C₅H₅)* + CpH), at under 10^-10 s⁻¹. Its calculated uptake is at least tenfold faster on W(110) by all 3 methods. Its binding on W(110) has these doubts. The bound molecule has a bond far longer than in the gas (Mo–C, by 105%), so it's only loosely called whole. Its binding, and the barriers that count from it, are those of a molecule that has already opened or partly come apart.", "r²SCAN+rVV10": 18.7, "rev-vdW-DF2": 18.3, "optB88-vdW": 16.1}, {"member": "MoOF₄ [tetrafluorooxomolybdenum]", "note": "By r²SCAN+rVV10, on W(110) the precursor binds by 4.1 eV and stays, and is assumed to be taken up at every collision, which is an upper limit, as any barrier on its way in is left out. On W(110) its bound state already has a bond far longer than in the gas, and so is partly reacted. On Si₃N₄ the precursor is taken up by reacting (N–H* + MoOF₄ → N–MoOF₃* + HF), at about 10^4 s⁻¹. Its calculated uptake is within tenfold on the two by all 3 methods. It's over 1 s⁻¹ on both by all 3 methods. Its binding on W(110) has these doubts. The bound molecule has a bond far longer than in the gas (Mo–F, by 22%), so it's only loosely called whole. One of its paths starts from a minimum at about -4.4 eV in r²SCAN+rVV10, which lies below the bound molecule but wasn't counted as whole. A molecule that settles there is held more firmly, and may face higher barriers, than is given. Its binding on Si₃N₄ has these doubts. In r²SCAN+rVV10 the bound molecule closes the slab's gap, so part of an electron has probably moved between them, and the binding may depend more than usual on the cell and the functional.", "r²SCAN+rVV10": 0.0, "rev-vdW-DF2": 0.0, "optB88-vdW": 0.0}, {"member": "MoO₂(acac)₂ [bis(acetylacetonato)dioxomolybdenum]", "note": "By r²SCAN+rVV10, on W(110) the precursor binds by 6.3 eV and stays, and is assumed to be taken up at every collision, which is an upper limit, as any barrier on its way in is left out. On W(110) its bound state already has a bond far longer than in the gas, and so is partly reacted. On Si₃N₄ the precursor is taken up by reacting (N–H* + MoO₂(acac)₂ → N–MoO₂(acac)* + Hacac), at about 10^2 s⁻¹. On Si₃N₄ that reaction may have an easier way than the one that is given, so the rate may be too low. Its calculated uptake is at least tenfold faster on W(110) by r²SCAN+rVV10 and rev-vdW-DF2, but within tenfold on the two by optB88-vdW. It's over 1 s⁻¹ on both by all 3 methods. Its binding on W(110) has these doubts. The bound molecule has a bond far longer than in the gas (Mo–O, by 24%), so it's only loosely called whole. Its binding on Si₃N₄ has these doubts. D3's coefficients for Mo switch near these structures, by a step of about 0.13 eV for each such atom, so HSE06-D3(BJ)'s values are less sure. Its reaction on Si₃N₄ has these doubts. Another proposed path, which might be lower, came to nothing in DFT.", "r²SCAN+rVV10": 2.2, "rev-vdW-DF2": 3.8, "optB88-vdW": 0.8}, {"member": "MoO₂Br₂ [dibromodioxomolybdenum]", "note": "By r²SCAN+rVV10, on W(110) the precursor binds by 5.6 eV and stays, and is assumed to be taken up at every collision, which is an upper limit, as any barrier on its way in is left out. On Si₃N₄ the precursor is taken up by reacting (N–H* + MoO₂Br₂ → N–MoO₂Br* + HBr (one of its paths)), at about 10^4 s⁻¹. Its calculated uptake is within tenfold on the two by all 3 methods. It's over 1 s⁻¹ on both by all 3 methods. Its binding on W(110) has these doubts. The search for poses also met a reacted state (MoO₂Br₂ → MoO₂* + Br* + Br*) at about -6.5 eV in r²SCAN+rVV10, below the bound molecule and every product on the surface that is given. No path to it is given, so the molecule may be held more firmly than these values and rates suggest. Its reaction on Si₃N₄ has these doubts. Bonds other than its own changed too, and the energies include that. At its path's end the HBr has given its proton to another atom, so its desorption energy includes its forming again.", "r²SCAN+rVV10": 0.0, "rev-vdW-DF2": 0.0, "optB88-vdW": 0.0}, {"member": "Ru(acac)₃ [tris(acetylacetonato)ruthenium]", "note": "By r²SCAN+rVV10, on W(110) the precursor binds by 7.9 eV and stays, and is assumed to be taken up at every collision, which is an upper limit, as any barrier on its way in is left out. On W(110) its bound state already has a bond far longer than in the gas, and so is partly reacted. On Si₃N₄ the precursor is taken up by reacting (N–H* + Ru(acac)₃ → N–Ru(acac)₂* + Hacac), at about 10^-9 s⁻¹. Its calculated uptake is at least tenfold faster on W(110) by all 3 methods. Its binding on W(110) has these doubts. The bound molecule comes within 2.0 Å of its periodic image, so its energy includes that contact. The bound molecule has a bond far longer than in the gas (Ru–O, by 110%), so it's only loosely called whole. Its binding, and the barriers that count from it, are those of a molecule that has already opened or partly come apart. Its binding on Si₃N₄ has these doubts. D3's coefficients for Ru switch near these structures, by a step of about 0.13 eV for each such atom, so HSE06-D3(BJ)'s values are less sure.", "r²SCAN+rVV10": 13.0, "rev-vdW-DF2": 14.4}, {"member": "Si(OH)(OtBu)₃ [tris(tert-butoxy)(hydroxy)silane]", "note": "By r²SCAN+rVV10, on W(110) the precursor is taken up by reacting (Si(OH)(OtBu)₃ → Si(OH)(OtBu)₂* + OtBu*), at about 10^4 s⁻¹. On Si₃N₄ the precursor is taken up by reacting (Si(OH)(OtBu)₃ → C₁₂H₂₇O₄Si* + H*, by O–H scission, opening one of the face's Si–N bonds), at about 10^1 s⁻¹. On Si₃N₄ that reaction may have an easier way than the one that is given, so the rate may be too low. Its calculated uptake is at least tenfold faster on W(110) by r²SCAN+rVV10 and rev-vdW-DF2, but left undecided between the two by optB88-vdW. It's over 1 s⁻¹ on both by r²SCAN+rVV10 and optB88-vdW. Its binding on W(110) has these doubts. The bound molecule comes within 2.5 Å of its periodic image, so its energy includes that contact. The bound molecule has a bond far longer than in the gas (Si–O, by 22%), so it's only loosely called whole. Its reaction on W(110) has these doubts. On its path the molecule comes near its periodic image, so the values include that contact. Its reaction energy is that of a lower form of the product, to which no way was calculated. Its binding on Si₃N₄ has these doubts. The bound molecule comes within 2.7 Å of its periodic image, so its energy includes that contact. Its reaction on Si₃N₄ has these doubts. On its path the molecule comes near its periodic image, so the values include that contact. A path with a saddle 0.13 eV lower was passed over, for its poorer product or its other stages. Its reaction energy is that of a lower form of the product, to which no way was calculated.", "r²SCAN+rVV10": 3.5}, {"member": "SiH(NMe₂)₃ [tris(dimethylamino)silane]", "note": "By r²SCAN+rVV10, on W(110) the precursor is taken up by reacting (SiH(NMe₂)₃ → Si(NMe₂)₃* + H*), at about 10^4 s⁻¹. On W(110) DFT didn't search for a barrier on the way to that path's start, so the rate may be too high. On Si₃N₄ the precursor is taken up by reacting (N–H* + SiH(NMe₂)₃ → N–SiH(NMe₂)₂* + HNMe₂), at about 10^-7 s⁻¹. Its calculated uptake is at least tenfold faster on W(110) by all 3 methods.", "r²SCAN+rVV10": 11.6, "rev-vdW-DF2": 11.7, "optB88-vdW": 9.9}, {"member": "SiH₂(NEt₂)₂ [bis(diethylamino)silane]", "note": "By r²SCAN+rVV10, on W(110) the precursor binds by 4.1 eV and stays, and is assumed to be taken up at every collision, which is an upper limit, as any barrier on its way in is left out. On Si₃N₄ the precursor is taken up by reacting (N–H* + SiH₂(NEt₂)₂ → N–SiH₂(NEt₂)* + HNEt₂), at about 10^-8 s⁻¹. Its calculated uptake is at least tenfold faster on W(110) by all 3 methods. Its binding on W(110) has these doubts. The bound molecule comes within 2.5 Å of its periodic image, so its energy includes that contact.", "r²SCAN+rVV10": 11.9, "rev-vdW-DF2": 12.4, "optB88-vdW": 10.7}, {"member": "SiH₂I₂ [diiodosilane]", "note": "By r²SCAN+rVV10, on W(110) the precursor binds by 3.8 eV and stays, and is assumed to be taken up at every collision, which is an upper limit, as any barrier on its way in is left out. On Si₃N₄ the precursor is taken up by reacting (N–H* + SiH₂I₂ → N–SiH₂I* + HI), at about 10^3 s⁻¹. Its calculated uptake is at least tenfold faster on W(110) by all 3 methods. It's over 1 s⁻¹ on both by all 3 methods. Its binding on W(110) has these doubts. The search for poses also met a reacted state (SiH₂I₂ → SiH* + H* + I* + I*) at about -6.7 eV in r²SCAN+rVV10, below the bound molecule and every product on the surface that is given. No path to it is given, so the molecule may be held more firmly than these values and rates suggest. Its binding on Si₃N₄ has these doubts. The bound molecule has a bond far longer than in the gas (Si–I, by 21%), so it's only loosely called whole. Its reaction on Si₃N₄ has these doubts. At its path's end the HI has given its proton to another atom, so its desorption energy includes its forming again.", "r²SCAN+rVV10": 1.6, "rev-vdW-DF2": 2.2, "optB88-vdW": 1.0}, {"member": "SiH₃(NSi₂H₆) [trisilylamine]", "note": "By r²SCAN+rVV10, on W(110) the precursor binds by 6.9 eV and stays, and is assumed to be taken up at every collision, which is an upper limit, as any barrier on its way in is left out. On Si₃N₄ the precursor is taken up by reacting (N–H* + SiH₃(NSi₂H₆) → N–SiH₂(NSi₂H₆)* + H₂), at about 10^-4 s⁻¹. On Si₃N₄ that reaction may have an easier way than the one that is given, so the rate may be too low. Its calculated uptake is at least tenfold faster on W(110) by all 3 methods. Its reaction on Si₃N₄ has these doubts. Another proposed path, which might be lower, came to nothing in DFT. Its top has no imaginary vibration among the atoms that were moved, so it's very flat, or needs more of the face to move.", "r²SCAN+rVV10": 8.3, "rev-vdW-DF2": 9.0, "optB88-vdW": 7.8}, {"member": "SiH₃(NiPr₂) [(diisopropylamino)silane]", "note": "By r²SCAN+rVV10, on W(110) the precursor binds by 3.7 eV and stays, and is assumed to be taken up at every collision, which is an upper limit, as any barrier on its way in is left out. On Si₃N₄ the precursor is taken up by reacting (N–H* + SiH₃(NiPr₂) → N–SiH₃* + HNiPr₂), at about 10^-7 s⁻¹. On Si₃N₄ that reaction may have an easier way than the one that is given, so the rate may be too low. Its calculated uptake is at least tenfold faster on W(110) by all 3 methods. Its reaction on Si₃N₄ has these doubts. Another proposed path, which might be lower, came to nothing in DFT.", "r²SCAN+rVV10": 11.4, "rev-vdW-DF2": 12.0, "optB88-vdW": 10.4}, {"member": "Si₂Cl₆ [hexachlorodisilane]", "note": "By r²SCAN+rVV10, on W(110) the precursor is taken up by reacting (Si₂Cl₆ → Si₂Cl₃* + Cl* + Cl* + Cl*, in which further bonds part too), at about 10^4 s⁻¹. On Si₃N₄ the precursor is taken up by reacting (N–H* + Si₂Cl₆ → N–Si(SiCl₃)Cl₂* + HCl), at about 10^2 s⁻¹. On Si₃N₄ part of that reaction's way has no calculated top, so the rate may be too high. Its calculated uptake is at least tenfold faster on W(110) by r²SCAN+rVV10 and rev-vdW-DF2, but within tenfold on the two by optB88-vdW. It's over 1 s⁻¹ on both by all 3 methods. Its binding on W(110) has these doubts. The search for poses also met a reacted state (Si₂Cl₆ → SiCl* + Cl* + SiCl₂* + Cl* + Cl*) at about -7.5 eV in r²SCAN+rVV10, below the bound molecule and every product on the surface that is given. No path to it is given, so the molecule may be held more firmly than these values and rates suggest. Its reaction on W(110) has these doubts. Bonds other than its own changed too, and the energies include that. Its reaction energy is that of a lower form of the product, to which no way was calculated. Its binding on Si₃N₄ has these doubts. One of the face's protons moved to, or well towards, another atom under the bound molecule. The binding includes that, and no barrier to it was searched for. Its reaction on Si₃N₄ has these doubts. At its path's end the HCl has given its proton to another atom, so its desorption energy includes its forming again.", "r²SCAN+rVV10": 1.6, "rev-vdW-DF2": 2.0, "optB88-vdW": 0.5}, {"member": "Ta(NtBu)(NMe₂)₃ [(tert-butylimido)tris(dimethylamido)tantalum]", "note": "By r²SCAN+rVV10, on W(110) the precursor binds by 4.6 eV and stays, and is assumed to be taken up at every collision, which is an upper limit, as any barrier on its way in is left out. On Si₃N₄ the precursor is taken up by reacting (N–H* + Ta(NtBu)(NMe₂)₃ → N–Ta(NtBu)(NMe₂)₂* + HNMe₂), at about 10^2 s⁻¹. Its calculated uptake is at least tenfold faster on W(110) by r²SCAN+rVV10 and rev-vdW-DF2, but within tenfold on the two by optB88-vdW. It's over 1 s⁻¹ on both by r²SCAN+rVV10 and optB88-vdW. Its binding on Si₃N₄ has these doubts. The bound molecule comes within 2.7 Å of its periodic image, so its energy includes that contact. Its reaction on Si₃N₄ has these doubts. On its path the molecule comes near its periodic image, so the values include that contact.", "r²SCAN+rVV10": 2.5, "rev-vdW-DF2": 4.3, "optB88-vdW": 0.8}, {"member": "TaCl₅ [tantalum pentachloride]", "note": "By r²SCAN+rVV10, on W(110) the precursor binds by 4.6 eV and stays, and is assumed to be taken up at every collision, which is an upper limit, as any barrier on its way in is left out. On Si₃N₄ the precursor is taken up by reacting (N–H* + TaCl₅ → N–TaCl₄* + HCl), at about 10^4 s⁻¹. Its calculated uptake is within tenfold on the two by all 3 methods. It's over 1 s⁻¹ on both by all 3 methods. Its binding on Si₃N₄ has these doubts. One of the face's protons moved to, or well towards, another atom under the bound molecule. The binding includes that, and no barrier to it was searched for. Its reaction on Si₃N₄ has these doubts. At its path's end the HCl has given its proton to another atom, so its desorption energy includes its forming again.", "r²SCAN+rVV10": 0.0, "rev-vdW-DF2": 0.0, "optB88-vdW": 0.0}, {"member": "W(CO)₆ [hexacarbonyltungsten]", "note": "By r²SCAN+rVV10, on W(110) the precursor binds by 5.5 eV and stays, and is assumed to be taken up at every collision, which is an upper limit, as any barrier on its way in is left out. On W(110) its bound state already has a bond far longer than in the gas, and so is partly reacted. On Si₃N₄ the precursor is taken up by reacting (W(CO)₆ → W(CO)₅* + CO), at about 10^-8 s⁻¹. Its calculated uptake is at least tenfold faster on W(110) by all 3 methods. Its binding on W(110) has these doubts. The bound molecule has a bond far longer than in the gas (W–C, by 26%), so it's only loosely called whole.", "r²SCAN+rVV10": 12.2, "rev-vdW-DF2": 12.6, "optB88-vdW": 11.0}, {"member": "WF₆ [tungsten hexafluoride]", "note": "By r²SCAN+rVV10, on W(110) the precursor binds by 2.2 eV and stays, and is assumed to be taken up at every collision, which is an upper limit, as any barrier on its way in is left out. On Si₃N₄ the precursor is taken up by reacting (N–H* + WF₆ → N–WF₅* + HF), at about 10^4 s⁻¹. Its calculated uptake is within tenfold on the two by all 3 methods. It's over 1 s⁻¹ on both by all 3 methods. Its binding on W(110) has these doubts. The search for poses also met a reacted state (WF₆ → WF₄* + F* + F*) at about -4.1 eV in r²SCAN+rVV10, below the bound molecule and every product on the surface that is given. No path to it is given, so the molecule may be held more firmly than these values and rates suggest. Its binding on Si₃N₄ has these doubts. The bound molecule has a bond far longer than in the gas (W–F, by 23%), so it's only loosely called whole. Its reaction on Si₃N₄ has these doubts. Its saddle is very loose, or another motion's.", "r²SCAN+rVV10": 0.2, "rev-vdW-DF2": 0.7, "optB88-vdW": 0.0}, {"member": "WOCl₄ [tetrachlorooxotungsten]", "note": "By r²SCAN+rVV10, on W(110) the precursor binds by 5.3 eV and stays, and is assumed to be taken up at every collision, which is an upper limit, as any barrier on its way in is left out. On W(110) its bound state already has a bond far longer than in the gas, and so is partly reacted. On Si₃N₄ the precursor is taken up by reacting (N–H* + WOCl₄ → N–WOCl₃* + HCl), at about 10^4 s⁻¹. On Si₃N₄ that uptake is an empty site's, but most sites hold the whole molecule, and so react at about 10^3 s⁻¹. Its calculated uptake is within tenfold on the two by all 3 methods. It's over 1 s⁻¹ on both by all 3 methods. Its binding on W(110) has these doubts. The bound molecule has a bond far longer than in the gas (W–O, by 25%), so it's only loosely called whole. Its binding on Si₃N₄ has these doubts. One of the face's protons moved to, or well towards, another atom under the bound molecule. The binding includes that, and no barrier to it was searched for. Its reaction on Si₃N₄ has these doubts. Its saddle is very loose, or another motion's.", "r²SCAN+rVV10": 0.0, "rev-vdW-DF2": 0.0, "optB88-vdW": 0.0}]}, {"quantity": "the precursor's binding energy on the first clean surface less that on the second, in eV, which is negative where the first binds it more strongly"}]}